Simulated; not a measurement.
{"material": "amorphous SiO₂/largely crystalline HfO₂ with an oxide layer of 75% Mg and 25% La", "family": "dipole layers between amorphous silica and largely crystalline hafnia", "design": {"dopant": "La", "codopant": "Mg", "share": 75}, "added_cations_1e14_per_cm2": {"La": 1.81, "Mg": 5.44}, "method": "Learned potentials made this structure. NEP89 quenched the two films, and PET-MAD relaxed them, and then, with every mass set to 25 u, melted the middle of the stack at 5000 K, held it at 3200 K for 4.5 ps, cooled it to 1400 K in 9 ps and then to 100 K, and relaxed it. r²SCAN at 500 eV (PAW, Γ point, dipole correction) then relaxed it for up to 12 steps, towards 0.12 eV/Å. Atoms tagged 0 stayed where the potentials put them, and those tagged 2 moved as one body. The undoped stacks' and crystalline oxides' values were calculated beforehand in the DFT code, with the same PAW files. A threshold shift is the vacuum step of a blank, which is the same stack with a layer of HfO₂, less this stack's.", "check_against_measurements": "This method missed its check: for six elements, differences between mean shifts were 0.32 V off, where 0.25 was allowed and predicting no change gives 0.44. That supports a large change's direction, and not its size. The other quantities are unchecked.", "limits": "There is no silicon channel, gate metal or fixed charge, and the layer was put at the interface by hand. The potentials have no explicit long-range electrostatics. PET-MAD's energies favour large dipoles more than r²SCAN's do, so it probably exaggerates differences between layers. The slab's free faces can set its gap. The melt's height is fixed by an assumed volume for each oxide, which the added thickness mostly repeats.", "note": "This is one small glass. Its step scatters from glass to glass by 0.6 to 1.2 V, depending on the layer, so only the mean of many is a prediction. A state's shares are as the DFT code divides it among the atoms, and another division would give other shares.", "zero_of_the_shifts": "The blank only adds HfO₂ to HfO₂, which should shift nothing, yet its vacuum step lies 0.26 ± 0.05 V from that of the stack with no layer, for an unknown cause. So the zero of these shifts is unsure by about that much, and those from the blank were mostly more negative than the measured ones.", "threshold_shift_of_all_cells_V": {"mean": -0.414, "standard_error": 0.083, "cells": 127, "mean_from_the_stack_with_no_layer": -0.152}, "r2SCAN": {"vacuum_step_hafnia_less_silica_eV": -0.58, "slab_gap_eV": 4.335, "highest_filled_state_shares": {"Si": 0.01, "O": 0.93, "Hf": 0.06, "Mg": 0.0, "La": 0.0}, "lowest_empty_state_shares": {"Si": 0.01, "O": 0.41, "Hf": 0.58, "Mg": 0.0, "La": 0.0}, "threshold_shift_V": -1.395, "largest_force_left_eV_per_angstrom": 0.116, "dopants": {"La": {"effective_coordination_number": 4.94, "oxygen_bond_angstrom": 2.416, "share_of_its_oxygens_on_Si": 0.64, "share_of_its_oxygens_on_Hf": 0.45}, "Mg": {"effective_coordination_number": 4.12, "oxygen_bond_angstrom": 2.016, "share_of_its_oxygens_on_Si": 0.74, "share_of_its_oxygens_on_Hf": 0.26}}, "Si_O_Si_bridges": 40, "oxygens_on_one_Si": 16, "O_O_bonds": 0}, "structure_from_the_learned_potentials": {"cell_angstrom": [10.5, 10.5, 29.0], "elements": "Si Si O O O Si O Si Si O O Si O O Si O O O O O O Si O O Si Si Si Si O O O Si O O O O Si O Si O O O O O Si O O O Si O O Si O Si O O Si O O O Si O Si O O O O O Si O Si O O O O Hf O Hf O Hf O O Hf O Hf Hf O O Hf O O O Hf O Hf O Hf O O O Hf O Hf O Hf Hf O Hf O O O O O O O O O O O O Hf O O O O Hf Hf O O Hf O O O Hf Hf Hf O Hf O O Hf O O O Mg O O O O O Mg Mg Mg O Mg O O O La Mg La", "tags": "01101100010001111011011010111101100111011111110010010011101000001100010021211111222212222112121221111122111221211121212122121212122221222111221111111111111111111", "positions_angstrom": [[5.265, 9.789, 6.5], [7.562, 5.788, 9.56], [4.827, 1.019, 12.272], [4.364, 3.748, 6.905], [9.501, 3.259, 11.358], [3.902, 6.942, 13.231], [2.082, 4.79, 7.556], [4.171, 7.804, 8.514], [0.012, 1.104, 7.227], [2.32, 1.13, 14.557], [4.382, 6.175, 8.233], [0.307, 8.926, 6.236], [2.952, 1.602, 7.71], [8.262, 1.593, 12.896], [8.668, 8.675, 11.44], [8.328, 0.473, 16.008], [7.456, 4.212, 12.94], [5.263, 8.869, 7.878], [9.84, 10.183, 14.094], [7.028, 8.975, 11.165], [6.665, 4.502, 9.026], [5.77, 7.936, 11.035], [1.78, 2.952, 9.443], [0.81, 10.486, 6.339], [9.642, 0.636, 12.796], [8.231, 9.89, 6.472], [0.699, 4.729, 15.513], [8.537, 9.739, 15.004], [2.52, 7.685, 13.061], [0.446, 1.536, 12.711], [0.596, 0.721, 8.725], [8.057, 3.03, 12.052], [1.037, 3.45, 14.503], [3.448, 6.298, 5.864], [4.139, 8.991, 5.574], [4.092, 5.428, 12.657], [1.599, 2.192, 13.653], [6.99, 2.645, 10.887], [2.056, 1.378, 9.043], [4.526, 6.783, 14.716], [9.32, 8.178, 10.04], [9.038, 7.665, 12.622], [8.717, 5.491, 10.678], [2.673, 2.695, 12.445], [10.115, 4.604, 10.638], [9.343, 10.16, 11.567], [1.498, 8.148, 5.444], [10.365, 4.466, 9.032], [7.271, 1.707, 16.009], [6.758, 9.815, 5.814], [2.825, 8.132, 7.655], [5.89, 3.349, 9.956], [8.307, 6.558, 8.325], [2.994, 7.885, 6.048], [4.419, 8.11, 10.095], [2.975, 0.98, 10.339], [3.795, 1.89, 11.482], [8.932, 0.849, 6.864], [9.766, 5.406, 15.027], [9.318, 9.075, 5.546], [3.603, 5.219, 7.125], [0.397, 2.699, 7.117], [4.455, 2.186, 7.512], [5.073, 0.924, 6.675], [4.473, 3.373, 10.889], [0.879, 5.129, 11.419], [5.297, 2.321, 8.911], [10.45, 8.149, 7.654], [1.056, 3.74, 8.225], [6.465, 6.609, 10.422], [9.045, 8.014, 8.483], [8.076, 9.159, 7.906], [2.019, 5.735, 23.496], [2.115, 8.903, 16.094], [9.015, 5.735, 23.492], [9.082, 8.275, 17.871], [9.058, 7.217, 19.63], [3.78, 5.96, 19.404], [9.066, 8.444, 15.795], [7.082, 0.531, 19.355], [9.008, 2.926, 23.552], [2.014, 0.484, 23.502], [0.266, 1.776, 23.13], [0.27, 0.523, 21.546], [7.631, 4.996, 16.158], [9.022, 9.614, 22.032], [9.02, 0.486, 23.504], [0.265, 3.249, 21.744], [3.767, 7.025, 23.128], [6.012, 1.403, 15.023], [3.73, 7.202, 17.716], [5.516, 8.175, 23.555], [7.423, 5.796, 19.392], [5.512, 0.484, 23.488], [1.955, 8.472, 18.076], [7.275, 0.518, 21.546], [2.018, 4.362, 22.024], [7.19, 4.27, 18.076], [7.155, 6.201, 14.582], [6.693, 1.66, 17.563], [5.391, 3.353, 18.141], [5.478, 9.833, 19.867], [9.012, 4.36, 22.026], [7.253, 5.771, 21.546], [0.247, 5.919, 19.405], [3.747, 0.753, 19.472], [1.863, 4.531, 19.787], [5.51, 4.365, 22.028], [2.019, 2.927, 23.553], [9.139, 4.667, 19.894], [2.017, 8.177, 23.554], [0.719, 4.372, 17.111], [2.04, 9.808, 19.837], [5.453, 1.897, 19.64], [7.271, 8.495, 21.743], [8.975, 0.079, 19.861], [5.512, 5.733, 23.506], [7.326, 9.345, 18.214], [3.755, 0.516, 21.541], [2.026, 7.057, 19.64], [5.518, 9.606, 22.025], [5.51, 2.925, 23.553], [5.656, 6.983, 19.365], [3.768, 8.491, 21.735], [5.515, 8.924, 16.152], [3.762, 1.776, 23.122], [1.937, 3.137, 18.233], [3.764, 3.239, 21.727], [5.409, 4.542, 19.866], [7.266, 7.024, 23.13], [0.27, 8.495, 21.733], [0.271, 5.772, 21.541], [7.26, 3.245, 21.733], [0.396, 0.59, 19.403], [0.27, 7.029, 23.124], [2.019, 9.613, 22.026], [3.771, 5.768, 21.544], [5.39, 8.543, 18.061], [3.758, 9.812, 18.009], [5.604, 4.499, 16.002], [7.262, 1.778, 23.124], [9.022, 8.175, 23.556], [2.113, 1.863, 19.837], [8.039, 3.084, 15.712], [6.415, 0.627, 13.251], [1.921, 5.785, 15.302], [5.205, 7.816, 12.559], [7.273, 9.513, 14.026], [3.642, 2.0, 17.681], [7.801, 6.621, 17.473], [8.611, 5.884, 13.316], [6.209, 7.917, 14.631], [3.756, 5.799, 16.219], [3.666, 4.567, 17.888], [5.687, 4.969, 13.955], [0.176, 9.566, 18.085], [0.343, 7.083, 17.69], [0.403, 1.904, 17.986], [0.834, 7.85, 14.607], [2.689, 4.553, 11.675], [3.897, 0.162, 15.768]]}, "structure_after_r2SCAN": {"cell_angstrom": [10.5, 10.5, 29.0], "elements": "Si Si O O O Si O Si Si O O Si O O Si O O O O O O Si O O Si Si Si Si O O O Si O O O O Si O Si O O O O O Si O O O Si O O Si O Si O O Si O O O Si O Si O O O O O Si O Si O O O O Hf O Hf O Hf O O Hf O Hf Hf O O Hf O O O Hf O Hf O Hf O O O Hf O Hf O Hf Hf O Hf O O O O O O O O O O O O Hf O O O O Hf Hf O O Hf O O O Hf Hf Hf O Hf O O Hf O O O Mg O O O O O Mg Mg Mg O Mg O O O La Mg La", "tags": "01101100010001111011011010111101100111011111110010010011101000001100010021211111222212222112121221111122111221211121212122121212122221222111221111111111111111111", "positions_angstrom": [[5.265, 9.789, 6.5], [7.53, 5.807, 9.554], [4.769, 1.087, 12.283], [4.364, 3.748, 6.905], [9.481, 3.352, 11.393], [3.793, 7.055, 13.209], [2.082, 4.79, 7.556], [4.171, 7.804, 8.514], [0.012, 1.104, 7.227], [2.19, 1.419, 14.586], [4.382, 6.175, 8.233], [0.307, 8.926, 6.236], [2.952, 1.602, 7.71], [8.227, 1.701, 12.924], [8.599, 8.73, 11.411], [8.19, 0.639, 16.0], [7.361, 4.302, 12.905], [5.263, 8.869, 7.878], [9.719, 10.283, 14.101], [6.972, 8.994, 11.1], [6.665, 4.502, 9.026], [5.724, 7.954, 11.026], [1.786, 2.954, 9.434], [0.81, 10.486, 6.339], [9.56, 0.696, 12.772], [8.231, 9.89, 6.472], [0.611, 4.821, 15.248], [8.402, 9.884, 15.018], [2.449, 7.863, 13.031], [0.424, 1.485, 12.594], [0.596, 0.721, 8.725], [8.022, 3.122, 12.058], [0.855, 3.67, 14.082], [3.448, 6.298, 5.864], [4.139, 8.991, 5.574], [3.982, 5.539, 12.627], [1.491, 2.31, 13.502], [6.986, 2.666, 10.886], [2.056, 1.378, 9.043], [4.402, 6.885, 14.7], [9.303, 8.216, 10.04], [8.955, 7.748, 12.619], [8.69, 5.541, 10.662], [2.606, 2.747, 12.325], [10.094, 4.672, 10.628], [9.223, 10.23, 11.549], [1.498, 8.148, 5.444], [10.365, 4.466, 9.032], [7.121, 1.866, 16.044], [6.758, 9.815, 5.814], [2.825, 8.132, 7.655], [5.885, 3.36, 9.951], [8.307, 6.558, 8.325], [2.994, 7.885, 6.048], [4.374, 8.122, 10.088], [2.986, 0.978, 10.319], [3.766, 1.938, 11.441], [8.932, 0.849, 6.864], [9.704, 5.582, 14.884], [9.318, 9.075, 5.546], [3.603, 5.219, 7.125], [0.397, 2.699, 7.117], [4.455, 2.186, 7.512], [5.073, 0.924, 6.675], [4.461, 3.415, 10.86], [0.869, 5.238, 11.35], [5.297, 2.321, 8.911], [10.45, 8.149, 7.654], [1.056, 3.74, 8.225], [6.412, 6.617, 10.407], [9.045, 8.014, 8.483], [8.076, 9.159, 7.906], [1.773, 5.926, 23.517], [1.894, 9.04, 16.073], [8.769, 5.926, 23.514], [8.854, 8.48, 17.897], [8.802, 7.438, 19.662], [3.536, 6.12, 19.405], [8.889, 8.587, 15.823], [6.852, 0.672, 19.373], [8.762, 3.117, 23.573], [1.768, 0.676, 23.523], [0.02, 1.968, 23.151], [0.024, 0.714, 21.567], [7.401, 5.137, 16.203], [8.775, 9.805, 22.054], [8.774, 0.677, 23.525], [0.019, 3.44, 21.765], [3.521, 7.216, 23.149], [5.877, 1.562, 15.041], [3.492, 7.349, 17.71], [5.27, 8.366, 23.576], [7.186, 5.98, 19.41], [5.266, 0.675, 23.51], [1.727, 8.637, 18.056], [7.029, 0.709, 21.567], [1.772, 4.553, 22.046], [6.945, 4.44, 18.118], [7.012, 6.308, 14.584], [6.518, 1.815, 17.585], [5.159, 3.502, 18.179], [5.247, 9.994, 19.873], [8.766, 4.551, 22.047], [7.007, 5.962, 21.567], [0.0, 6.183, 19.501], [3.504, 0.907, 19.478], [1.58, 4.724, 19.746], [5.264, 4.556, 22.05], [1.773, 3.118, 23.574], [8.905, 4.88, 19.916], [1.771, 8.368, 23.575], [0.711, 4.245, 16.746], [1.814, 9.975, 19.843], [5.222, 2.049, 19.649], [7.025, 8.686, 21.764], [8.732, 0.11, 19.891], [5.266, 5.924, 23.528], [7.083, 9.519, 18.19], [3.509, 0.707, 21.562], [1.816, 7.26, 19.674], [5.272, 9.797, 22.046], [5.263, 3.116, 23.574], [5.414, 7.146, 19.364], [3.522, 8.682, 21.756], [5.3, 9.056, 16.142], [3.516, 1.966, 23.143], [1.672, 3.298, 18.231], [3.518, 3.43, 21.748], [5.155, 4.709, 19.893], [7.02, 7.215, 23.151], [0.024, 8.686, 21.754], [0.025, 5.963, 21.562], [7.013, 3.436, 21.755], [0.139, 0.746, 19.443], [0.024, 7.22, 23.145], [1.772, 9.804, 22.048], [3.525, 5.959, 21.565], [5.154, 8.696, 18.06], [3.536, 9.964, 18.0], [5.427, 4.62, 16.004], [7.016, 1.97, 23.145], [8.776, 8.366, 23.577], [1.887, 2.013, 19.834], [7.889, 3.25, 15.759], [6.337, 0.782, 13.299], [1.821, 5.91, 15.149], [5.146, 7.871, 12.541], [7.145, 9.642, 14.035], [3.397, 2.147, 17.689], [7.595, 6.788, 17.494], [8.471, 5.982, 13.328], [6.072, 8.043, 14.647], [3.549, 5.951, 16.201], [3.456, 4.726, 17.899], [5.542, 5.075, 13.952], [-0.034, 9.762, 18.059], [0.116, 7.224, 17.728], [-0.011, 2.2, 18.204], [0.676, 7.934, 14.521], [2.643, 4.623, 11.632], [3.71, 0.326, 15.773]]}, "run_times": ["melt and quench of 2 cells with the learned potential PET-MAD, 64 runs (161 atoms): 1,964 to 5,217 s each on 4 vCPUs (AMD EPYC, Intel Xeon).", "r²SCAN relaxation, 127 runs (161 atoms): 102 to 968 s each on 16 vCPUs (AMD EPYC, Intel Xeon).", "HSE06 single point, 4 runs (161 atoms): 380 to 702 s each on 16 vCPUs (AMD EPYC, Intel Xeon)."]}